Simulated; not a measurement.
{"formula": "CaZn2N2", "space_group": "P-3m1", "property": "relaxed structure and ground state", "method": {"name": "r²SCAN+rVV10", "program": "dft", "in_general": "The crystal is relaxed with density functional theory in a plane-wave PAW code, using r²SCAN+rVV10, with spin. That is r²SCAN, a meta-GGA functional, with the nonlocal rVV10 term for dispersion forces. DFT starts from a learned potential's guess (PET-MAD or PET-OMat) where that lies near the starting structure, and from the starting structure too where the guess goes far. A few collinear magnetic orders are tried wherever a moment survives, and the relaxation keeps the starting symmetry unless such an order lowers it. All this is at 0 K, for perfectly ordered crystals, without zero-point energy, spin–orbit coupling or a Hubbard U."}, "structure": {"cell": {"a": 3.43, "c": 5.954}, "sites": [["Ca", "1a", 0, 0, 0], ["Zn", "2d", "1/3", "2/3", 0.3618], ["N", "2d", "1/3", "2/3", 0.7392]], "relaxed_in": "r²SCAN+rVV10", "starting_structure": "a calculated one from the Materials Project", "before_relaxation": {"space_group": "P-3m1", "cell": {"a": 3.446, "c": 5.99}, "sites": [["Ca", "1a", 0, 0, 0], ["Zn", "2d", "1/3", "2/3", 0.362], ["N", "2d", "1/3", "2/3", 0.7384]]}}, "values": {"volume_Å3_per_atom": 12.13, "density_g_per_cm3": 5.44, "formation_energy_eV_per_atom": -0.598, "cohesive_energy_eV_per_atom": 3.63, "band_gap_eV": 1.14, "least_direct_gap_eV": 1.14, "magnetic_order": "none"}, "notes_on_the_results": {"notes": ["Relaxed CaZn₂N₂: space group P-3m1, 5 atoms in the primitive cell, 12.13 Å³ per atom, 5.44 g/cm³", "Neighbours: Ca has 6 N at 2.52 Å and 6 Zn at 2.93 Å [CaN₆ octahedron, angles 86 to 94°]. Zn has 4 N (3 at 2.07 and 1 at 2.25 Å), 3 Zn at 2.58 Å and 3 Ca at 2.93 Å [ZnN₄ tetrahedron]. N has 4 Zn (3 at 2.07 and 1 at 2.25 Å) and 3 Ca at 2.52 Å. The shortest Ca–Ca distance is 3.43 Å.", "Formation energy: −0.598 eV per atom, from fcc Ca (space group Fm-3m), hcp Zn (space group P6_3/mmc) and N₂ molecules.", "Magnetism: no moments survive from a start with parallel spins.", "Band gap (r²SCAN+rVV10): 1.14 eV, direct, at Γ."]}, "run_times": {"this_calculation": ["r²SCAN+rVV10 single point, 2 runs (5 atoms): 3 s (196 k-points, spin-polarised) and 4 s (847 k-points) on 4 vCPUs (AMD EPYC).", "r²SCAN+rVV10 relaxation (5 atoms, 196 k-points, 6 steps): 4 s on 4 vCPUs (AMD EPYC).", "r²SCAN+rVV10 single point with band energies, 2 runs (5 atoms, 196 k-points): 3 s (bands at 3 k-points) and 4 s (bands at 131 k-points) on 4 vCPUs (AMD EPYC).", "Together these used 72 vCPU-seconds."]}}